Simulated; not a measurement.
{"formula": "La6RuSe5", "space_group": "C2/m", "property": "magnetic ground state among collinear orders", "method": {"name": "r²SCAN+rVV10", "program": "dft", "known_error": "On metals with no moment on V to Ni or in an f shell in our tests, it told rightly whether a magnet has a net moment or is an antiferromagnet in 4 of 7, gave moments to 7 of 18 that have no magnetic order, and made weak magnets' moments several times too large. Its competing phases and elements may have used any of our builds. Put on one zero, their energies agreed within 0.13 meV per atom in nine of ten, but about one magnetic run in fifty ended in another state."}, "notes": ["The moments are spins alone, and a site's is that within a sphere whose radius is about 0.4 of its atom's shortest bond.", "A label such as La1 counts that element's sites, in the structure's order."], "caution": "Some of these results are doubtful; see the notes after them.", "structure": {"cell": {"a": 7.495, "b": 12.927, "c": 7.444, "beta": 109.55}, "sites": [["La", "4i", 0.233, 0, 0.7601], ["La", "8j", 0.235, 0.1566, 0.2366], ["Ru", "2a", 0, 0, 0], ["Se", "2d", 0, 0.5, 0.5], ["Se", "4g", 0, 0.3343, 0], ["Se", "4h", 0, 0.1749, 0.5]], "relaxed_in": "r²SCAN+rVV10", "starting_structure": "a calculated one from the Alexandria database"}, "values": {"magnetic_order": "ferromagnetic", "kind_of_order_is_decided_in_this_method": false, "net_moment_μB_per_formula_unit": 1.32, "magnetisation_T": 0.045, "site_moments_μB": {"La1": 0.07, "La2": 0.07, "Ru": -0.1}, "spin_polarisation_at_fermi_level_percent": -12, "list_of_orders": [{"order": "parallel spins", "energy_meV_per_magnetic_atom": 0}, {"order": "no moments", "energy_meV_per_magnetic_atom": 0.4}]}, "ground_state": {"method": "r²SCAN+rVV10", "program": "dft", "energy_above_hull_meV_per_atom": 10}, "notes_on_the_results": {"notes": ["By their coarse meshes of k-points, the list's energies can be several meV off.", "The polarisation is averaged over about 0.1 eV, and is negative since it favours the minority spin.", "The magnetic order is undecided, since the lowest states are too close to rank with confidence. One of them has no moments, and the values are for another. The pairs that Se bridges at over 140° are La–Se–La at 6.09 to 6.43 Å (171 to 180°), all parallel. DFT often gives a metal weak moments that the real one lacks, so this one's may not be real.", "This is the lowest state found from seven collinear starts. The list's distances and energies, per La or Ru atom, are from rougher runs with fewer k-points, on the structure relaxed from parallel spins. With the two compared states relaxed and with the full k-points, the best other state lies 0.1 meV per La or Ru atom higher."]}}